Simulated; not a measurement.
{"formula": "MnRuPdSn", "space_group": "I-4m2", "property": "magnetocrystalline anisotropy and orbital moments", "method": {"name": "r²SCAN with spin–orbit coupling, in the projected form, by second variation, summed by tetrahedra", "program": "dft", "known_error": "On 20 ferromagnetic metals in our tests, given their measured structures and orders, it had the measured easy direction for 16 and the anisotropy constant within a factor of two for 10, but another order can reverse its sign. r²SCAN has no unique form for spins that can tilt. On 60 random magnets with small cells, in the DFT code but with smearing, older PAW data and coarser k-meshes, the spin–orbit part in its multicollinear form, which we trust less, differed from the projected form's by a median of 21%, and had the other sign for 6. In the projected form, second variation came within 10% of self-consistent runs for 56 of the 58 of those that had both."}, "notes": ["The remaining notes are on the crystal's structure and ground state.", "r²SCAN can give a metal moments that are too large, or that the real one lacks, and can choose the wrong order."], "caution": "The crystal's structure or ground state is in some doubt; see the notes after the results.", "structure": {"cell": {"a": 4.27, "c": 6.827}, "sites": [["Mn", "2a", 0, 0, 0], ["Ru", "2c", 0, 0.5, 0.25], ["Pd", "2d", 0, 0.5, 0.75], ["Sn", "2b", 0, 0, 0.5]], "relaxed_in": "r²SCAN", "starting_structure": "a calculated one from the Alexandria database"}, "values": {"anisotropy_constant_MJ_per_m3": 1.4, "anisotropy_energy_meV_per_magnetic_atom": 0.54, "easy_axis": "c", "direction_is_clear_of_the_k_point_error": true, "orbital_moments_μB": {"spins along c": {"Mn": 0.023, "Sn": 0.002}, "spins along a": {"Mn": 0.021, "Sn": 0.001}}}, "ground_state": {"method": "r²SCAN", "program": "dft", "energy_above_hull_meV_per_atom": 31, "magnetic_order": "antiferromagnetic"}, "notes_on_the_results": {"notes": ["In the calculated order, spins are parallel out to 4.27 Å, and opposed in all of the Mn–Mn pairs at 4.56 Å and in none at 6.04 Å. The real crystal's pattern can be another.", "Spin–orbit coupling is added to the collinear state by second variation. In r²SCAN the spin moments within atomic spheres are Mn ±3.99, Sn ±0.05 μB.", "The easy axis is c. Spins at right angles to it, along a, cost 0.54 meV per magnetic atom more, so K = 1.40 MJ/m³, to within about 0.02 from the k-points and how they are summed.", "In meV per magnetic atom, the energy along a less that along c is made of +0.59 from spin–orbit coupling in second variation with smearing, +0.01 from removing the smearing and −0.05 from the dipolar fields between the atoms (without a sample's shape). Half the change in each element's spin–orbit energy is Mn −0.10, Ru +0.50, Pd +0.10, Sn +0.08. That splits what two elements cause together equally between them, and would add up to the first part if second order were exact.", "Orbital moments are means over a site's atoms, projected on orthogonalised (Löwdin) atomic orbitals, in second variation, and positive where parallel to the atom's spin.", "The dipolar part is summed over the spin density of the run without spin–orbit coupling. It leaves out each atom's field on itself, taking an atom to be all the points that lie nearest to it.", "In its projected form, r²SCAN sees the spin density only along the direction that is being tested, so a tilt of the spins away from that direction has no exchange field.", "The finest k-mesh has 3,456 points. The directions' energies are summed on it by tetrahedra, which have no smearing but converge more slowly with the k-mesh. The density, the spin and orbital moments and the elements' shares have a Gaussian smearing of 0.1 eV. The PAW data and the cutoff, of 528 eV, are the defaults of the DFT code.", "The anisotropy is for 0 K, and includes the dipolar energy. We haven't tested the orbital moments against measurements. The anisotropy belongs to the distorted crystal, and can be quite different in space group F-43m, with which the relaxation began.", "The remaining notes are on the crystal's structure and ground state.", "The crystal's relaxation began in space group F-43m with 4 atoms in the primitive cell, and didn't keep that symmetry.", "Against the structure on which the magnetic orders were first compared, the lowest one's relaxation strains the crystal by up to 8.0%."]}, "run_times": {"this_property": ["r²SCAN single point (8 atoms, 432 k-points, spin-polarised): 27 s on 4 vCPUs (Intel Xeon).", "NumPy and SciPy, dipolar sum over the spin density: 4 s on 4 vCPUs (Intel Xeon).", "r²SCAN single point with force-theorem magnetic anisotropy, continued from the converged state (8 atoms, 432 k-points, 3,456-point k-mesh for the non-self-consistent bands, spin-polarised): 3.9 min on 4 vCPUs (Intel Xeon).", "Together these used 18 vCPU-minutes."]}}